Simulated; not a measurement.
{"formula": "La2Si2O7", "space_group": "P1", "property": "point defect", "of": {"defect": "interstitial O"}, "method": {"name": "r²SCAN supercell at one k-point, searched from several starting structures in PBEsol, relaxed in VASP, given its energies by single points in our DFT code, corrected for its size, and set against HSE06's band edges", "program": "VASP 6.6.1 for the supercells' structures, with our DFT code for their energies, our DFT code for the band edges and the permittivity, and pydefect 0.10.1 for the correction", "known_error": "This sort of defect wasn't checked systematically, but donors' levels deeper than 0.1 eV were 0.4 eV from measured ones on average, and anion vacancies' 0.6 eV; formation energies were 0.5 eV off for Schottky and Frenkel pairs, nearly all in halides, and a like calculation of neutral oxygen vacancies was 0.8 eV off. All those tests but the oxygen vacancies' had VASP's energies for the supercells, and not our DFT code's. The cells weren't relaxed again in our DFT code, which would usually change the energies only slightly. A capture's relaxation and emission peak are more sensitive to that."}, "notes": ["Charges from +2 to −2 were calculated, in a supercell of 66 atoms whose images lie 9.6 Å apart. There, at one mean-value k-point, away from Γ, VASP relaxed 16 defect structures with PBEsol, and then, with r²SCAN, the best at each charge that the defect held. A relaxation stops, often at its first step in the second functional, once it is predicted to gain under 4 meV more in the first or 8 meV in the second, and that gain is counted. One that runs out of steps may have up to 50 meV left. The size correction (after Kumagai and Oba) uses a static permittivity of 11.5 to 14.9 by axis.", "The remaining notes are on the crystal's structure and ground state.", "The gap in r²SCAN is typically 20 to 30% too narrow, by our tests."], "caution": "Some of these results are doubtful; see the notes after them.", "structure": {"cell": {"a": 6.768, "b": 6.952, "c": 6.988, "alpha": 63.68, "beta": 88.03, "gamma": 88.82}, "sites": [["La", "1a", 0, 0, 0], ["La", "1a", 0.0624, 0.5271, 0.481], ["La", "1a", 0.3081, 0.003, 0.4921], ["La", "1a", 0.5745, 0.4412, 0.8538], ["Si", "1a", 0.1111, 0.4818, 0.9661], ["Si", "1a", 0.4614, 0.8725, 0.0539], ["Si", "1a", 0.5766, 0.4371, 0.3561], ["Si", "1a", 0.8082, 0.0183, 0.497], ["O", "1a", 0.0267, 0.6077, 0.0987], ["O", "1a", 0.2397, 0.6227, 0.7421], ["O", "1a", 0.2565, 0.2794, 0.0967], ["O", "1a", 0.3138, 0.9631, 0.857], ["O", "1a", 0.3205, 0.8202, 0.2652], ["O", "1a", 0.3667, 0.3552, 0.4779], ["O", "1a", 0.5556, 0.6257, 0.107], ["O", "1a", 0.6385, 0.0407, 0.01], ["O", "1a", 0.6437, 0.8488, 0.6441], ["O", "1a", 0.6755, 0.2317, 0.3233], ["O", "1a", 0.7085, 0.5079, 0.4982], ["O", "1a", 0.9316, 0.3906, 0.874], ["O", "1a", 0.9541, 0.9165, 0.3747], ["O", "1a", 0.9636, 0.1155, 0.6073]], "relaxed_in": "r²SCAN", "starting_structure": "a guess, made by putting other elements into another crystal's structure, and relaxing or resizing it with learned potentials"}, "values": {"host_band_gap_eV": 6.16, "stable_charges": [2, 1, 0, -2], "further_charges_may_be_stable": true, "transition_levels": [{"charges": "+2/+1", "above_valence_band_eV": 0.53, "below_conduction_band_eV": 5.63}, {"charges": "+1/0", "above_valence_band_eV": 0.93, "below_conduction_band_eV": 5.24}, {"charges": "0/-2", "above_valence_band_eV": 2.89, "below_conduction_band_eV": 3.27}], "formation_energy_with_fermi_level_at_valence_band_top_eV": {"+2": 1.03, "+1": 1.56, "0": 2.49, "-1": 5.47, "-2": 8.27}, "formation_energy_with_fermi_level_in_mid_gap_eV": 2.11, "growth_for_these_energies": {"favours_the_defect": "most", "chemical_potentials_from_elements_at_0_K_eV": {"O": -1.1}, "in_equilibrium_with": ["O₂ gas at 1000 K and 1 bar"]}, "opposite_growth": {"chemical_potentials_from_elements_at_0_K_eV": {"O": -4.68}, "in_equilibrium_with": ["elemental Si", "solid La₂SiO₅ from the Materials Project"], "adds_to_formation_energy_eV": 3.58}, "unpaired_electrons": {"+2": 0, "+1": 1, "0": 0, "-2": 0}, "capture_of_a_carrier": {"charge_before": 0, "captures": "electron", "zero_phonon_line_eV": 3.18, "relaxation_energy_eV": null, "mean_phonon_energy_meV": null, "huang_rhys_factor": null, "classical_barrier_to_nonradiative_capture_eV": null, "emission_peak_if_radiative_eV": null, "emission_width_at_300_K_eV": null}}, "ground_state": {"method": "r²SCAN", "program": "our DFT code", "energy_above_hull_meV_per_atom": 18, "magnetic_order": "none"}, "notes_on_the_results": {"notes": ["Aligned by the mean electrostatic potential, HSE06's valence-band top lies 0.78 eV below r²SCAN's, and its conduction-band bottom 0.36 eV above r²SCAN's, whose gap is 5.02 eV with the supercell's settings. Unless it is said below, a deep level stays put while those edges move, so its depth changes by that edge's shift.", "The formation energies and levels are from single points in our DFT code with r²SCAN, at the same k-point, on the structures that VASP relaxed: the perfect cell's and the defect's at charges of +2, +1, 0, −1 and −2. The elements' energies are our DFT code's too, as the chemical potentials are. The structures, the spins, the orbitals that decide which states count and the relaxation that follows a capture are VASP's. So are r²SCAN's own gap and band edges above, and the energy by which the perfect crystal traps a carrier, which therefore compares only roughly with the energies here.", "The level (0/−2) takes more than one electron at once, but there the charge −1 lies 0.09 eV higher, so near that a negative U isn't shown.", "At a charge of −2, it has 2 Si at 1.77 to 1.81 Å and 1 La at 2.60 Å. At a charge of 0, it has 1 O at 1.50 Å. At a charge of +1, with one unpaired electron and 73% of the atoms' spin on two O, it has 1 O at 1.39 Å. At a charge of +2, it has 2 O at 1.45 to 1.50 Å, and one O atom has moved 0.9 Å towards it.", "From its element at 0 K, whatever else that would form, it costs 1.10 eV less.", "At a charge of 0 the defect can capture an electron from the conduction-band bottom, which frees 3.18 eV. The energy that the atoms then give to phonons is uncertain, since before they move the captured carrier may lie partly in a band, so it isn't given, and nor is what follows from it. Any error in HSE06's gap passes into these energies. This capture is at the level (0/−1), 2.98 eV above the valence-band top and 3.18 eV below the conduction-band bottom. That isn't among the levels above, since the state at a charge of −1 misses being stable by 0.09 eV where it comes nearest. In that state, with one unpaired electron and 65% of the atoms' spin on one O, it has 3 O at 2.14 to 2.60 Å and 2 La at 2.33 Å.", "Much of the conduction-band bottom lies on La, whose 4f levels r²SCAN misplaces, so the defect's levels are less sure than usual.", "O₂ is taken as no richer than at 1000 K and 1 bar, and all else is at 0 K. With the Fermi level less than 2.03 eV below the conduction-band bottom its energy is below zero, so it would form until it had pushed the Fermi level back.", "The level (+2/+1) lies inside r²SCAN's own valence band, and would leave the gap if it moved with that edge to HSE06's. By this method, the last hole at a charge of +2 and +1 is bound hardly more deeply, if at all, than one that traps itself in the perfect crystal, which gains 1.00 eV with its self-interaction avoided. So it may belong or pass to the host, and those charges may not be stable. Each charge's spin was chosen at a k-point that splits degenerate levels, and in PBEsol unless another came close there, so a higher one may be the true one. Only its likeliest places were calculated, so a lower one may have been missed. Only the nearest neighbours are listed, so longer bonds may be left out. HSE06 often makes so wide a gap too narrow, by a few tenths of an eV or, in the widest, by over 2 eV, so levels may lie further from one edge or both than is given, and one just inside the true gap may be missed. The edges' error also passes into the formation energies of charged states, and of those with a shallow or localised carrier.", "The remaining notes are on the crystal's structure and ground state.", "The crystal lies 18 meV per atom above another structure of this formula, in space group P4_1."]}, "run_times": {"this_property": ["Our DFT code, r²SCAN single point (22 atoms, 36 k-points): 34 s on 4 vCPUs (Intel Xeon).", "Our DFT code, HSE06 single point with band energies (22 atoms, 3×3×3 k-mesh, bands at 2 k-points): 97 s on 16 vCPUs (AMD EPYC).", "Our DFT code, r²SCAN single point with band energies (22 atoms, 72 k-points, bands at 4 k-points): 18 s on 16 vCPUs (Intel Xeon).", "Our DFT code, r²SCAN DFPT Γ-point phonons, permittivity and Born charges with their ground state (22 atoms, 36 k-points, further k-points of its own for the field's response): 75 s on 16 vCPUs (AMD EPYC).", "pydefect, finite-size charge corrections, 17 runs: 2 to 3 s each on 4 vCPUs, summing to 36 s.", "Our DFT code, r²SCAN single point, 6 runs (1 k-point): from 21 s (67 atoms, charged cell) to 41 s (67 atoms, spin-polarised, charged cell) on 4 vCPUs (Intel Xeon), summing to 2.9 min.", "Its runs, timed or not, include those on the perfect crystal, and any on an element, but not those behind its hull of competing phases."]}}